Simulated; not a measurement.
{"formula": "Ti6NbBi", "space_group": "Amm2", "property": "altermagnetism and spin splitting", "method": {"name": "r²SCAN", "program": "dft", "known_error": "Its classing of a given order agreed with a second analysis for all 137 antiferromagnets in our tests, so it is as sure as the calculated order and structure."}, "notes": ["In the calculated order, spins are opposed in all of the Ti1–Ti2 pairs at 3.16 Å and in none of the Ti1–Ti1 pairs at 4.58 Å. An element's sites are numbered as they come in the structure. The real crystal's pattern can be another.", "The values leave out spin–orbit coupling.", "The remaining notes are on the crystal's structure and ground state.", "r²SCAN can give a metal moments that are too large, or that the real one lacks, and can choose the wrong order."], "structure": {"cell": {"a": 4.577, "b": 6.741, "c": 9.45}, "sites": [["Ti", "2a", 0, 0, 0], ["Ti", "2b", 0.5, 0, 0.2309], ["Ti", "4d", 0, 0.2213, 0.2451], ["Ti", "4e", 0.5, 0.2398, 0.4882], ["Nb", "2a", 0, 0, 0.4909], ["Bi", "2b", 0.5, 0, 0.7426]], "relaxed_in": "r²SCAN", "starting_structure": "a calculated one from the Alexandria database"}, "values": {"is_altermagnet": false, "largest_spin_moment_within_a_sphere_μB": 1.0}, "ground_state": {"method": "r²SCAN", "program": "dft", "energy_above_hull_meV_per_atom": 38, "magnetic_order": "antiferromagnetic"}, "notes_on_the_results": {"notes": ["It isn't an altermagnet, since a translation takes one spin's atoms to the other's, which makes the two spins' bands the same at every k-point. Of the orders that were searched, the best altermagnet lies 17 meV per magnetic atom higher."]}}